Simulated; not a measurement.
{"formula": "Ba2(H2PO3)2(C2O4)", "space_group": "C2/c", "property": "Bader charges", "method": {"name": "r²SCAN+rVV10, with Bader's analysis of the density", "program": "our DFT code", "known_error": "In our tests on over 100 crystals, our DFT code's and VASP's mean charges of an element differed by 0.01 e in the median, and by about 0.3 e at most, in perchlorates, where our DFT code's match a calculation with all the electrons."}, "notes": ["Sites are numbered by element in the order of the structure's list, and are given only where an element's atoms differ by 0.05 e or more.", "A Bader charge is not an oxidation state: in a salt it's usually smaller, and in an alloy it also counts how the atoms share the space.", "Our own script averages the atoms' charges, and gives any maximum of the density on a bond between two like atoms of a non-metal or metalloid to those atoms.", "The remaining notes are on the crystal's structure and ground state.", "The gap in r²SCAN+rVV10 is typically 20 to 30% too narrow, by our tests."], "structure": {"cell": {"a": 12.338, "b": 7.861, "c": 11.084, "beta": 114.8}, "sites": [["Ba", "8f", 0.21, 0.2086, 0.1832], ["H", "8f", 0.0103, 0.4808, 0.8785], ["H", "8f", 0.0658, 0.1764, 0.5099], ["C", "8f", 0.0109, 0.1406, 0.8241], ["P", "8f", 0.111, 0.4158, 0.4387], ["O", "8f", 0.0509, 0.2319, 0.4224], ["O", "8f", 0.0787, 0.107, 0.6519], ["O", "8f", 0.1123, 0.1818, 0.9072], ["O", "8f", 0.1747, 0.4619, 0.5835], ["O", "8f", 0.1811, 0.4237, 0.3556]], "relaxed_in": "r²SCAN+rVV10", "starting_structure": "a measured one from the Crystallography Open Database"}, "values": {"mean_charges_e": {"Ba": 1.71, "H": 0.03, "C": 1.74, "P": 3.66, "O": -1.43}, "charges_of_unlike_sites_e": {"H1": -0.6, "H2": 0.66, "O1": -1.48, "O2": -1.29, "O3": -1.28, "O4": -1.56, "O5": -1.56}, "mean_basin_volumes_Å3": {"Ba": 23.7, "H": 4.8, "C": 5.0, "P": 3.6, "O": 16.0}}, "ground_state": {"method": "r²SCAN+rVV10", "program": "our DFT code", "energy_above_hull_meV_per_atom": 148, "magnetic_order": "none"}, "run_times": {"this_property": ["Our DFT code, r²SCAN+rVV10 single point with Bader charges (40 atoms, 75 k-points): 27 s on 16 vCPUs (AMD EPYC)."]}}